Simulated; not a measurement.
{"formula": "CaYBiSe4", "space_group": "P2/m", "property": "orbital make-up of the electronic states", "method": {"name": "r²SCAN+rVV10, with Löwdin's projections of the states", "program": "our DFT code", "known_error": "In our tests on 61 crystals, our DFT code and VASP agreed within 0.05 eV on a centre and 1 point on a share nine times in ten, but another choice of orbitals often changes a share by 10 to 60% of itself, and typically moves a centre by 0.1 eV, or by 0.3 for an early metal's d and 0.7 for a metal's p."}, "notes": ["Our DFT code projects the states on free atoms' orbitals, made orthogonal by Löwdin's method, and our own script averages over energy, so counts and shares are approximate.", "A shell's centre is the mean energy of the middle 80% of its filled states, over all its element's atoms, and its marks are the means around their 10% and 90% points. Its count includes its share of the bonds, so a formally empty shell has one too.", "Energies are from the valence-band top, and states are counted down to −17 eV. A shell may have gaps between its marks, so its centre is a mean and needn't be a level. Weight in a distant band can pull a mark far out, and the centre too.", "The shares of the highest filled and the lowest empty state are means over any states that are degenerate with them. Those within 0.3 eV can differ, since a flatter band nearby can outweigh that state.", "The rest of the states lies in shells that aren't named, such as most elements' outer s, or in no orbital, as between the atoms. Most metals' empty p shells aren't projected on, so their neighbours' counts and shares take in part of that weight.", "The empty d shell of Ca is projected on for the shares, and not for the counts.", "The d shells of Ca and Y are wide enough to take in part of the neighbours' states, so their weight in the filled states can be too high.", "These states are calculated without spin–orbit coupling, which would split Bi 6p and Se 4p."], "caution": "The crystal's structure or ground state is in some doubt; see the notes after the results.", "structure": {"cell": {"a": 7.087, "b": 4.145, "c": 7.121, "beta": 108.45}, "sites": [["Ca", "1a", 0, 0, 0], ["Y", "1g", 0.5, 0, 0.5], ["Bi", "1f", 0, 0.5, 0.5], ["Se", "2m", 0.2541, 0, 0.7457], ["Se", "2n", 0.262, 0.5, 0.2529]], "relaxed_in": "r²SCAN+rVV10", "starting_structure": "a calculated one, made by putting other elements into a structure from the Materials Project or the Crystallography Open Database and relaxing it with the learned potential PET-OMat"}, "values": {"filled_shells": {"Y 4d": {"electrons_per_atom": 1.7, "centre_eV": null, "lower_mark_eV": null, "upper_mark_eV": -1.2}, "Bi 6s": {"electrons_per_atom": 2.0, "centre_eV": -9.93, "lower_mark_eV": -13.4, "upper_mark_eV": -2.6}, "Bi 6p": {"electrons_per_atom": 2.3, "centre_eV": null, "lower_mark_eV": null, "upper_mark_eV": -2.0}, "Se 4p": {"electrons_per_atom": 4.8, "centre_eV": -2.27, "lower_mark_eV": -3.9, "upper_mark_eV": -0.8}}, "shares_within_0.3_eV_of_the_valence_band_top_percent": {"Se 4p": 79, "Bi 6s": 12, "Y 4d": 5, "Ca 3d": 2, "Bi 6p": 1, "the rest": 2}, "shares_within_0.3_eV_of_the_conduction_band_bottom_percent": {"Y 4d": 63, "Ca 3d": 28, "Se 4p": 4, "the rest": 5}, "shares_of_the_highest_filled_state_percent": {"Se 4p": 86, "Bi 6s": 13, "the rest": 1}, "shares_of_the_lowest_empty_state_percent": {"Y 4d": 64, "Ca 3d": 30, "Se 4p": 1, "the rest": 5}}, "ground_state": {"method": "r²SCAN+rVV10", "program": "our DFT code", "energy_above_hull_meV_per_atom": 26, "magnetic_order": "none"}, "notes_on_the_results": {"notes": ["Part of Y 4d lies far down, among the s bands, which pull its lower mark down to −11.9 eV, and can pull its centre too, which comes out at −3.54 eV, so neither is given as a value.", "Part of Bi 6p lies far down, among the s bands, which pull its lower mark down to −10.6 eV, and can pull its centre too, which comes out at −3.94 eV, so neither is given as a value.", "The remaining notes are on the crystal's structure and ground state.", "Spin–orbit coupling narrows the gap in r²SCAN+rVV10 little, if at all. In our tests on such compounds of Pb, Bi or Po, that gap was typically 20 to 30% narrower than HSE06's, which may itself be too wide."]}, "run_times": {"this_property": ["Our DFT code, r²SCAN+rVV10 single point with density of states, 2 runs (7 atoms, 96 k-points, 1,008-point k-mesh for the density of states): 25 to 28 s each on 16 vCPUs (AMD EPYC).", "Of these, the runs added for the analysis of the shells (methods run: r²SCAN+rVV10) used 6.7 vCPU-minutes.", "Of these, the runs added for the analysis of the band edges (methods run: r²SCAN+rVV10) used 7.5 vCPU-minutes.", "A calculation may also rest on runs that weren't added for it."]}}